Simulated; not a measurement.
{"formula": "MoRu3", "space_group": "Pmmn", "property": "optical response and colour of a metal", "method": {"name": "r²SCAN", "program": "dft", "known_error": "In our tests on 21 metals, its reflectance near 633 nm missed the measured one by 4 percentage points in the median, but by 19 to 28 in copper, TiN and AuAl₂, and in an earlier test by 38 in VN."}, "notes": ["The spectrum is that of independent particles, without local fields or spin–orbit coupling. The free electrons' damping isn't calculated, but taken as 0.1 eV. The transitions between bands are smeared by 0.1 eV, and their lifetimes, which would smooth peaks and dips, are left out.", "A reflectance is a flat surface's at normal incidence, and the colour is that of its mirror reflection in daylight. They and ε are means over polarisations. The film is free-standing and has that mean ε, and the sunlight is AM1.5G. The sphere is far smaller than the wavelength, and a value for a range is a mean over photon energy. The dip is the lowest clear local minimum from 390 to 750 nm, and its place is only rough.", "The lowest plasmon is taken as the first energy at which ε₁ rises through zero with an ε₂ under 2, or under 5 if that zero is sharp. The strongest peak of energy loss can lie far higher. Over 8 eV ε₁ often grazes zero, so the plasmon can be many eV wide, and another zero could have counted. Its energy hasn't been tested against measurement."], "caution": "The crystal's structure or ground state is in some doubt; see the notes after the results.", "values": {"unscreened_plasma_energy_of_free_electrons_eV": 5.91, "least_unscreened_plasma_energy_over_polarisations_eV": 5.06, "polarisation_of_plasmon_and_onset": "along a", "lowest_plasmon_eV": 10.89, "interband_onset_eV": null, "reflectance_percent": {"450 nm": 67, "550 nm": 64, "633 nm": 64, "650 nm": 65}, "permittivity_at_633_nm": {"ε1": 1.9, "ε2": 41}, "dip_in_reflectance": {"wavelength_nm": 570, "reflectance_percent": 64}, "interband_ε2": {"0.5 eV": 110, "0.75 eV": 64, "1 eV": 54, "1.25 eV": 48, "1.5 eV": 46, "2 eV": 40, "3 eV": 36, "5 eV": 11}, "colour_CIELAB": {"L*": 84, "a*": 0, "b*": -2, "C*": 2}, "sunlight_absorbed_by_an_opaque_piece_percent": 31, "daylight_through_a_10_nm_film_percent": 9, "width_of_hyperbolic_range_eV": 0.0, "absorption_of_a_small_sphere_in_water_um2_per_um3": {"400 to 700 nm": 6.4, "700 to 1350 nm": 2.8}, "mean_interband_ε2_from_800_to_2500_nm": 59}, "structure": {"origin_choice": 2, "cell": {"a": 4.322, "b": 5.464, "c": 4.737}, "sites": [["Mo", "2a", 0.25, 0.25, 0.1625], ["Ru", "2b", 0.25, 0.75, 0.1688], ["Ru", "4e", 0.25, 0.5008, 0.666]], "relaxed_in": "r²SCAN", "starting_structure": "a calculated one from the Alexandria database"}, "ground_state": {"method": "r²SCAN", "program": "dft", "energy_above_hull_meV_per_atom": 15, "magnetic_order": "none"}, "notes_on_the_results": {"notes": ["The free electrons' plasma energy is 5.91 eV (7.1 along a, 5.4 along b and 5.1 along c). The plasmon is given for light polarised along a, where the crystal conducts best. With the transitions between bands, the lowest plasmon lies at 10.89 eV, where that polarisation's ε₁ rises through zero and ε₂, with the free electrons' part, is 1.0.", "For light polarised along a, the ε₂ of the transitions between bands is already over 1 at 0.3 eV, the lowest energy that is looked at, so no onset is given. A clear window, in which it stays under 1 just above the plasmon, is looked for only where the plasmon lies under 5 eV.", "At 633 nm, by axis, ε is −7.7 + 38i along a, 4.6 + 41i along b and 8.7 + 42i along c. Depending on the polarisation, it reflects 67% along a, 63% along b and 63% along c, a contrast of 4 points.", "The absorption of a small sphere of it in water has no strong, clear peak between 0.5 and 5 eV, but rises to 27 μm² per μm³ by 5 eV. The sphere's plasmon needs ε₁ near −3.5 and a small ε₂.", "From 1.28 eV to 2.46 eV, ε₁ is negative for one polarisation and positive for another, and that is the widest of several such stretches. But to count as hyperbolic it has to be larger in size than ε₂ in both, and no such range is 0.05 eV wide. Within that stretch it comes nearest at 1.95 eV, where ε is −7.7 + 38i along a, 4.4 + 42i along b and 8.6 + 42i along c.", "The remaining notes are on the crystal's structure and ground state.", "The crystal lies 15 meV per atom above another structure of this formula, one from the Materials Project in space group P6_3/mmc."]}, "run_times": {"this_property": ["r²SCAN single point with independent-particle optics (8 atoms, 500 k-points, 76 empty bands): 13 min on 4 vCPUs (AMD EPYC)."]}}